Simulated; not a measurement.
{"formula": "InP", "space_group": "P6_3mc", "property": "phonon spectrum", "method": {"name": "harmonic phonons by finite displacements in r²SCAN+rVV10", "program": "The DFT code for the forces and phonopy 4.13 for the interpolation, with our own scripts for the force constants and sums", "known_error": "In our tests of r²SCAN on insulators without moments, the highest optical frequency at Γ, without any longitudinal shift, was typically 1.3% from the measured one (91 crystals) and the entropy at 298 K 1.2% (62), with nine in ten within about 6 and 4%, but one soft polar mode was 30% too low."}, "notes": ["The force constants are from frozen waves at 8 distinct wavevectors, on a superlattice that is at least 13 Å across.", "The LO–TO splitting is from Born charges and ε∞ found by perturbation theory with r²SCAN.", "The optical frequencies at Γ are without the shift of the longitudinal modes.", "The sums over the modes are given whether or not the crystal survives to each temperature, and leave out anharmonicity and thermal expansion.", "An instability between the calculated wavevectors could be missed, as could a weak one to a uniform strain.", "The Debye temperature is that of a Debye spectrum with the same mean frequency, and can lie far from the usual one, which rests on the sound waves.", "The dispersion's lines are in the reciprocal axes of the conventional cell, and run from Γ up to the wave that doubles the primitive cell. A point with * is interpolated, which is least sure for the lowest branches, and can make a real mode imaginary. At ζ = 0 the longitudinal modes have their shift for that direction.", "The remaining notes are on the crystal's structure and ground state.", "The gap in r²SCAN+rVV10 is typically 20 to 30% too narrow, by our tests."], "structure": {"cell": {"a": 4.155, "c": 6.82}, "sites": [["In", "2b", "1/3", "2/3", 0], ["P", "2b", "1/3", "2/3", 0.3745]], "relaxed_in": "r²SCAN+rVV10", "starting_structure": "a calculated one from the Open Quantum Materials Database"}, "values": {"has_imaginary_modes": false, "highest_frequency_cm-1": 346, "optical_frequencies_at_gamma_cm-1": [52, 52, 165, 298, 302, 302, 302, 302, 337], "highest_longitudinal_frequency_at_gamma_cm-1": 343, "frequencies_at_zone_boundary_cm-1": {"A": [45, 45, 45, 45, 118, 118, 301, 301, 301, 301, 340, 340], "M": [52, 66, 80, 89, 151, 162, 306, 308, 314, 316, 333, 344], "L": [64, 64, 64, 64, 170, 170, 312, 312, 318, 318, 329, 329]}, "dispersion_cm-1": {"(ζ, 0, 0)": {"ζ = 0": [0, 0, 0, 52, 52, 165, 298, 302, 302, 302, 337, 342], "ζ = 1/8*": [26, 27, 56, 57, 72, 159, 299, 302, 306, 306, 338, 341], "ζ = 1/4": [44, 51, 65, 91, 105, 154, 302, 305, 310, 310, 337, 344], "ζ = 3/8*": [51, 67, 71, 92, 138, 160, 305, 307, 313, 314, 334, 346], "ζ = 1/2": [52, 66, 80, 89, 151, 162, 306, 308, 314, 316, 333, 344]}, "(ζ, ζ, 0)": {"ζ = 0": [0, 0, 0, 52, 52, 165, 298, 302, 302, 302, 337, 342], "ζ = 1/6*": [57, 61, 76, 92, 109, 153, 303, 304, 313, 313, 337, 343], "ζ = 1/4": [76, 79, 87, 93, 135, 154, 299, 303, 322, 325, 340, 342], "ζ = 1/3*": [86, 88, 88, 91, 147, 147, 299, 299, 330, 330, 335, 346], "ζ = 1/2": [52, 66, 80, 89, 151, 162, 306, 308, 314, 316, 333, 344]}, "(0, 0, ζ)": {"ζ = 0": [0, 0, 0, 52, 52, 165, 302, 302, 302, 302, 337, 343], "ζ = 1/8*": [14, 14, 33, 52, 52, 162, 302, 302, 302, 302, 337, 343], "ζ = 1/4*": [27, 27, 51, 51, 65, 153, 302, 302, 302, 302, 337, 342], "ζ = 3/8*": [37, 37, 49, 49, 93, 138, 302, 302, 302, 302, 338, 341], "ζ = 1/2": [45, 45, 45, 45, 118, 118, 301, 301, 301, 301, 340, 340]}}, "density_of_states": {"bin_width_cm-1": 20, "percent_of_modes": [0, 1, 6, 19, 9, 1, 2, 9, 4, 0, 0, 0, 0, 0, 1, 29, 16, 5]}, "mean_frequency_cm-1": 207, "mean_frequency_by_element_cm-1": {"In": 122, "P": 292}, "debye_temperature_of_the_mean_frequency_K": 397, "widest_gap_cm-1": 128, "branch_groups": [{"branches": 6, "range_cm-1": [0, 170], "kinetic_energy_percent": {"In": 89, "P": 11}}, {"branches": 6, "range_cm-1": [298, 346], "kinetic_energy_percent": {"P": 89, "In": 11}}], "zero_point_energy_meV_per_atom": 38.5, "vibrational_free_energy_meV_per_atom": {"50 K": 38, "100 K": 34, "200 K": 15, "298 K": -13, "600 K": -140, "1000 K": -368}, "vibrational_entropy_J_per_K_mol_atoms": {"50 K": 4.5, "100 K": 11.5, "200 K": 23.2, "298 K": 31.7, "600 K": 48.2, "1000 K": 60.7}, "isochoric_heat_capacity_J_per_K_mol_atoms": {"50 K": 7.3, "100 K": 13.3, "200 K": 20.1, "298 K": 22.5, "600 K": 24.3, "1000 K": 24.7}, "isochoric_specific_heat_at_298_K_J_per_g_K": 0.309, "mean_on_site_force_constant_N_per_m": {"In": 144, "P": 167}, "rms_displacement_along_one_axis_at_298_K_Å": {"In": 0.101, "P": 0.095}, "rms_displacement_along_one_axis_at_0_K_Å": {"In": 0.041, "P": 0.049}, "rms_displacement_by_axis_at_298_K_Å": {"In": {"c": 0.1, "perpendicular to c": 0.101}, "P": {"c": 0.092, "perpendicular to c": 0.096}}}, "measured": ["Measured on InP (F-43m): Debye temperature 422 K (300 K, calorimetric).", "Measured on InP (cubic, F-43m): Debye temperature 420 K (300 K).", "Measured on InP (zincblende, F-43m): Debye temperature 321 K (300 K).", "Measured on InP (zincblende, F-43m): heat capacity 45.2 J/(mol K) (300 K).", "Measured on InP (sphalerite, F-43m): heat capacity 45.4 J/(mol K) (298.2 K).", "Measured on InP (zinc blende (B3), F-43m): highest zone-centre phonon 306.9 cm⁻¹ (confocal micro-Raman).", "Measured on InP (F-43m): standard entropy 59.8 J/(mol K) (298.15 K, evaluated compilation).", "Measured on InP (F-43m): standard entropy 59.8 J/(mol K) (298 K).", "Measured on In0.5P0.5 (alloy, F-43m): standard entropy 31.38 J/(mol K), or 31.38 J/(K·mol of atoms) (298 K, handbook value).", "Measured on InP (F-43m): zone-centre LO phonon 351 cm⁻¹ (300 K, Raman).", "Measured on InP (F-43m): zone-centre LO phonon 349 cm⁻¹ (seen by magnetophonon resonance in GaInAs-InP superlattice).", "Measured on InP (F-43m): zone-centre LO phonon 345 cm⁻¹ (bulk reference value)."], "ground_state": {"method": "r²SCAN+rVV10", "program": "dft", "energy_above_hull_meV_per_atom": 0, "magnetic_order": "none"}, "notes_on_the_results": {"notes": ["The zone's boundary is listed only where a wave doubles the cell. The softest mode there has 81% of its kinetic energy on In and 19% on P, and moves the atoms mostly perpendicular to c."]}, "run_times": {"this_property": ["r²SCAN+rVV10 single point, 5 runs (4 atoms, 384 k-points): 9 to 19 s each on 4 vCPUs (AMD EPYC), summing to 79 s.", "r²SCAN+rVV10 single point, 24 runs: from 6 s (8 atoms, 192 k-points) to 22 s (16 atoms, 96 k-points) on 16 vCPUs (AMD EPYC), summing to 5.2 min.", "r²SCAN DFPT permittivity and Born charges with their ground state (4 atoms, 320 k-points, 847-point k-mesh for the density and further k-points of its own for the field's response): 66 s on 4 vCPUs (AMD EPYC).", "phonopy, phonon spectrum and thermal properties from given force constants (4 atoms): 2 s on 4 vCPUs (AMD EPYC).", "phonopy, phonon density of states from given force constants (4 atoms): 2 s on 4 vCPUs (AMD EPYC).", "phonopy, phonon dispersion from given force constants (4 atoms): 1 s on 4 vCPUs (AMD EPYC).", "Together these used 93 vCPU-minutes."]}}